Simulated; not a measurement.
{"formula": "Zr2Ni3Ge", "space_group": "P6_3/mmc", "property": "plasma frequency and Fermi velocity", "method": {"name": "r²SCAN", "program": "The DFT code and BoltzTraP2 26.3.1", "known_error": "In our tests on 28 metals, its plasma frequencies missed the measured ones by 13% in the median and were mostly too high, most of all in the magnets Fe and FeSn, at 1.7 and 2.6 times the measured."}, "notes": ["BoltzTraP2 interpolated the bands from 1524 irreducible k-points. The sums over the Fermi surface are at 300 K, without spin–orbit coupling. The plasma frequency is Drude's, unscreened. All electrons are taken to have one mean free path λ, which isn't calculated. Correlations that make electrons heavier are left out."], "structure": {"cell": {"a": 5.036, "c": 7.85}, "sites": [["Zr", "4f", "1/3", "2/3", 0.0544], ["Ni", "6h", 0.83, 0.66, 0.25], ["Ge", "2a", 0, 0, 0]], "relaxed_in": "r²SCAN", "starting_structure": "a calculated one from the Alexandria database"}, "values": {"plasma_frequency_eV": 2.61, "rms_fermi_velocity_1e5_m_per_s": 2.18, "resistivity_times_mean_free_path_1e-16_ohm_m2": 17.4, "lowest_plasma_frequency_eV": 2.3, "highest_plasma_frequency_eV": 2.76, "resistivity_times_mean_free_path_along_best_axis_1e-16_ohm_m2": 14.9, "resistivity_times_mean_free_path_along_worst_axis_1e-16_ohm_m2": 26.4}, "ground_state": {"method": "r²SCAN", "program": "dft", "energy_above_hull_meV_per_atom": 100, "magnetic_order": "none"}, "notes_on_the_results": {"notes": ["The plasma frequency is 2.76 eV in the ab plane and 2.30 along c, with a root mean square of 2.61. On their own k-mesh, these sums have 0.79 states per eV and atom at the Fermi level.", "The resistivity times λ is 14.9 × 10⁻¹⁶ Ω m² in the ab plane and 26.4 along c, with a harmonic mean of 17.4."]}, "run_times": {"this_property": ["r²SCAN single point with band energies (12 atoms, 320 k-points, bands at 48 k-points): 17 s on 4 vCPUs (Intel Xeon).", "r²SCAN single point with band energies, 9 runs (12 atoms, 320 k-points): from 11 s (bands at 259 k-points) to 34 s (bands at 762 k-points) on 16 vCPUs, summing to 3.5 min.", "BoltzTraP2, band interpolation and Boltzmann transport, 5 runs (12 atoms, 10 bands): from 6 s (48 irreducible k-points) to 33 s (1,524 irreducible k-points) on 4 vCPUs (AMD EPYC), summing to 61 s.", "Together these used 62 vCPU-minutes."]}}